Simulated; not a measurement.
{"formula": "ZrS3", "space_group": "Cmcm", "property": "self-trapping of a carrier as a small polaron", "of": {"carrier": "hole"}, "method": {"name": "r²SCAN+rVV10 supercell at one k-point, searched from several distortions in PBEsol, with the carrier's self-interaction avoided by taking its energy from an orbital of the distorted, neutral cell and its forces from a run with a twentieth of it, and corrected for the cell's size", "program": "VASP 6.6.1, with our DFT code for the permittivities, and pydefect 0.10.1 for the correction", "known_error": "In 34 cases in oxides and halides, of which only three were free holes, it agreed with measurement on whether a carrier traps itself."}, "notes": ["A starting distortion around a single atom was calculated for S and Zr.", "The remaining notes are on the crystal's structure and ground state.", "The gap in r²SCAN+rVV10 is typically 20 to 30% too narrow, by our tests."], "caution": "The crystal's structure or ground state is in some doubt; see the notes after the results.", "values": {"trapping_energy_eV": 0.0}, "structure": {"cell": {"a": 5.144, "b": 18.237, "c": 3.637}, "sites": [["Zr", "4c", 0, 0.1742, 0.25], ["S", "4c", 0, 0.7233, 0.25], ["S", "8g", 0.2015, 0.9118, 0.25]], "relaxed_in": "r²SCAN+rVV10", "starting_structure": "a calculated one from the Alexandria database"}, "ground_state": {"method": "r²SCAN+rVV10", "program": "our DFT code", "energy_above_hull_meV_per_atom": 7, "magnetic_order": "none"}, "notes_on_the_results": {"notes": ["The supercell has 48 atoms, and its images lie 10.1 Å apart. In that cell, at one mean-value k-point, away from Γ, VASP relaxed six starting distortions with PBEsol, and then with r²SCAN+rVV10 the lowest that stayed localised and the likeliest that didn't. In r²SCAN+rVV10, at that k-point, the undistorted cell's highest filled orbital is 81% on S and 19% on Zr, counting only what lies within spheres about the atoms.", "No self-trapped hole was found. Held on a bonded pair of S that were 2.07 Å apart, it costs 0.19 eV more than a free hole at the valence-band top, and is on the verge of spreading out. So the trapping energy is given as 0. A large polaron, wider than the cell, isn't ruled out.", "The remaining notes are on the crystal's structure and ground state.", "The crystal lies 7 meV per atom above another structure of this formula, one from the Materials Project in space group P2_1/m."]}, "run_times": {"this_property": ["Our DFT code, r²SCAN single point, 2 runs (8 atoms): 4 s (60 k-points) and 17 s (200 k-points) on 4 vCPUs.", "Our DFT code, r²SCAN single point with band energies, 2 runs (8 atoms, 60 k-points): 6 s (bands at 4 k-points) and 22 s (bands at 83 k-points) on 4 vCPUs.", "Our DFT code, r²SCAN DFPT Γ-point phonons, permittivity and Born charges with their ground state (8 atoms, 120 k-points, further k-points of its own for the field's response): 26 s on 16 vCPUs (AMD EPYC).", "pydefect, finite-size charge corrections, 5 runs: 2 to 3 s each on 4 vCPUs (Intel Xeon), summing to 13 s."]}}